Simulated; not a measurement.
{"formula": "Pb2(CO3)(S2O3)", "space_group": "Pnma", "property": "refractive index and optical absorption", "method": {"name": "r²SCAN by independent particles, moved to HSE06's gap, without excitons, local fields, phonons or spin–orbit coupling", "program": "dft", "known_error": "In our tests on 54 crystals with direct gaps over 1.2 eV, it missed the refractive index measured below the gap by 3% on average, while Abbe numbers were about a quarter too high, and absorption near the edge was often only half the measured."}, "notes": ["Local fields, which are strong in a molecule or a molecular ion, would lower the index most along its bonds, and can halve the birefringence, though they hardly changed a carbonate's. If p, d or f levels of Pb form a band edge, spin–orbit coupling mixes them, which can brighten a weak or forbidden transition, though not one that parity forbids, and can shrink the spread between polarisations.", "The onsets share the error of HSE06's gap. In our tests on 56 compounds of Tl, Pb or Bi, HSE06 without spin–orbit coupling missed the measured gap by 0.5 eV on average, and was usually too wide.", "The remaining notes are on the crystal's structure and ground state.", "The gap in r²SCAN is typically 20 to 30% too narrow, by our tests.", "With spin–orbit coupling a gap in r²SCAN is usually too narrow, so it needn't be nearer the real one than the gap without."], "caution": "Some of these results are doubtful; see the notes after them.", "values": {"refractive_index_at_long_wavelengths": 2.07, "electronic_permittivity": 4.29, "refractive_index_at_589_nm": 2.14, "refractive_index_at_589_nm_by_polarisation": {"along a": 2.05, "along b": 2.19, "along c": 2.17}, "birefringence_at_long_wavelengths": 0.118, "birefringence_at_589_nm": 0.14, "abbe_number": 23, "onset_of_direct_absorption_at_1_per_μm_eV": 4.42, "onset_above_band_gap_eV": 0.62, "onset_of_direct_absorption_at_10_per_μm_eV": 4.64, "direct_absorption_at_589_nm_per_μm": 0, "efficiency_of_an_ideal_solar_cell_0.5_μm_thick_by_direct_absorption_percent": 0.0}, "structure": {"cell": {"a": 16.372, "b": 8.775, "c": 4.606}, "sites": [["Pb", "8d", 0.1361, 0.0133, 0.0874], ["C", "4c", 0.2121, 0.25, 0.6208], ["S", "4c", 0.0032, 0.25, 0.5751], ["S", "4c", 0.3862, 0.25, 0.0735], ["O", "4c", 0.0612, 0.25, 0.3283], ["O", "4c", 0.1861, 0.25, 0.8863], ["O", "8d", 0.014, 0.1105, 0.7494], ["O", "8d", 0.2248, 0.1213, 0.4962]], "relaxed_in": "r²SCAN", "starting_structure": "a measured one from the Crystallography Open Database"}, "ground_state": {"method": "r²SCAN", "program": "dft", "energy_above_hull_meV_per_atom": 33, "magnetic_order": "none"}, "notes_on_the_results": {"notes": ["Every transition is moved up by 0.62 eV, which makes the least direct gap 4.09 eV, as in HSE06. The band gap in HSE06 is 3.80 eV, and without phonons nothing is absorbed between the two.", "The transition across r²SCAN's least direct gap, at Γ, is forbidden or nearly so: its Kane energy 2|p|²/m is under 0.01 eV. The first transition at that point whose mean Kane energy is 1 eV or more lies 0.22 eV higher.", "Direct absorption that is under 1 per μm, but can still matter in a thick piece, begins at the least direct gap of 4.09 eV.", "Some polarisation reaches 1 per μm at 4.28 eV, and at 4.64 eV all of them do, a spread of 0.37 eV. By axis, it is first reached at 4.64 eV along a, 4.28 eV along b and 4.43 eV along c.", "Up to 11 eV, the mean ε₂, smoothed by 0.1 eV, has peaks of 5.1 at 5.5 eV and 6.8 at 7.2 eV.", "Spin–orbit coupling, which is left out, narrows the least direct gap by 0.49 eV, and may move the onsets by as much.", "The remaining notes are on the crystal's structure and ground state.", "The ground state's band edges weren't searched for again with spin–orbit coupling, so its gap with that may be too wide."]}, "run_times": {"this_property": ["HSE06 single point with band energies (44 atoms, 8 k-points, bands at 4 k-points): 34 s on 16 vCPUs (AMD EPYC).", "r²SCAN single point with independent-particle optics (44 atoms, 24 k-points, 298 bands, k·p interpolation between the k-points): 4.6 min on 4 vCPUs (AMD EPYC).", "r²SCAN single point with independent-particle optics (44 atoms, 24 k-points, 1 k-point for the optics, 71 empty bands): 29 s on 16 vCPUs (AMD EPYC).", "Together these used 35 vCPU-minutes."]}}